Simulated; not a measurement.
{"material": "amorphous SiO₂/largely crystalline HfO₂ with an oxide layer of 75% Ta and 25% Y", "family": "dipole layers between amorphous silica and largely crystalline hafnia", "design": {"dopant": "Ta", "codopant": "Y", "share": 25}, "added_cations_1e14_per_cm2": {"Ta": 5.44, "Y": 1.81}, "method": "Learned potentials made this structure. NEP89 quenched the two films, and PET-MAD relaxed them, and then, with every mass set to 25 u, melted the middle of the stack at 5000 K, held it at 3200 K for 4.5 ps, cooled it to 1400 K in 9 ps and then to 100 K, and relaxed it. r²SCAN at 500 eV (PAW, Γ point, dipole correction) then relaxed it for up to 12 steps, towards 0.12 eV/Å. Atoms tagged 0 stayed where the potentials put them, and those tagged 2 moved as one body. The undoped stacks' and crystalline oxides' values were calculated beforehand in the DFT code, with the same PAW files. A threshold shift is the vacuum step of a blank, which is the same stack with a layer of HfO₂, less this stack's.", "check_against_measurements": "This method missed its check: for six elements, differences between mean shifts were 0.32 V off, where 0.25 was allowed and predicting no change gives 0.44. That supports a large change's direction, and not its size. The other quantities are unchecked. Measured with Y alone, in other stacks: −0.14 V for 0.1 nm of its oxide, and −0.22 V for 0.7 nm (Zheng et al., IEEE Transactions on Electron Devices, 2022).", "limits": "There is no silicon channel, gate metal or fixed charge, and the layer was put at the interface by hand. The potentials have no explicit long-range electrostatics. PET-MAD's energies favour large dipoles more than r²SCAN's do, so it probably exaggerates differences between layers. The slab's free faces can set its gap. The melt's height is fixed by an assumed volume for each oxide, which the added thickness mostly repeats.", "note": "This is one small glass. Its step scatters from glass to glass by 0.6 to 1.2 V, depending on the layer, so only the mean of many is a prediction. A state's shares are as the DFT code divides it among the atoms, and another division would give other shares.", "zero_of_the_shifts": "The blank only adds HfO₂ to HfO₂, which should shift nothing, yet its vacuum step lies 0.26 ± 0.05 V from that of the stack with no layer, for an unknown cause. So the zero of these shifts is unsure by about that much, and those from the blank were mostly more negative than the measured ones. This layer's mean shift is negative from the blank and positive from the stack with no layer, so the calculation doesn't show which way it moves a threshold.", "threshold_shift_of_all_cells_V": {"mean": -0.207, "standard_error": 0.069, "cells": 126, "mean_from_the_stack_with_no_layer": 0.056}, "r2SCAN": {"vacuum_step_hafnia_less_silica_eV": -0.906, "slab_gap_eV": 3.491, "highest_filled_state_shares": {"O": 0.95, "Si": 0.0, "Hf": 0.03, "Y": 0.01, "Ta": 0.0}, "lowest_empty_state_shares": {"O": 0.33, "Si": 0.02, "Hf": 0.03, "Y": 0.01, "Ta": 0.62}, "threshold_shift_V": -0.389, "largest_force_left_eV_per_angstrom": 0.116, "dopants": {"Ta": {"effective_coordination_number": 5.11, "oxygen_bond_angstrom": 1.941, "share_of_its_oxygens_on_Si": 0.43, "share_of_its_oxygens_on_Hf": 0.39}, "Y": {"effective_coordination_number": 6.34, "oxygen_bond_angstrom": 2.352, "share_of_its_oxygens_on_Si": 0.38, "share_of_its_oxygens_on_Hf": 0.54}}, "Si_O_Si_bridges": 41, "oxygens_on_one_Si": 14, "O_O_bonds": 0}, "structure_from_the_learned_potentials": {"cell_angstrom": [10.5, 10.5, 30.0], "elements": "O O Si O O O O Si O O O Si O O O Si O Si Si O O O O O O O Si O Si Si O O O Si O O Si O Si O Si O O O O Si O O Si O Si O O O O Si O O Si O O Si Si O O Si Si O Si Si O O O O Hf O O O O O O O O O Hf Hf O Hf Hf O O Hf O Hf O O O Hf O Hf Hf O O O O O O Hf Hf O O O Hf Hf O O Hf O Hf O O Hf O O O Hf O O O O Hf Hf O Hf O O O Hf O O O O Hf Hf Y Y Ta Ta O Ta Ta Ta O O O O O O O O O O O O O O O Ta O O", "tags": "10001001100001100100101100100110101011111001100111110011100001001111001122121112221222121112211211212121222122111212121122221221111222112111212111111111111111111111111111", "positions_angstrom": [[6.315, 9.037, 10.092], [10.329, 9.98, 5.644], [3.38, 1.358, 6.347], [6.757, 5.049, 8.541], [0.922, 9.264, 9.979], [6.169, 8.656, 5.844], [4.841, 9.188, 8.026], [2.13, 9.564, 10.989], [0.433, 3.167, 14.708], [3.032, 5.545, 5.419], [8.821, 7.913, 5.72], [7.364, 7.682, 6.387], [7.902, 3.769, 6.572], [7.999, 7.031, 10.501], [1.863, 0.539, 11.554], [0.332, 0.782, 6.462], [10.494, 8.426, 7.752], [4.117, 2.121, 9.331], [10.331, 9.633, 8.841], [9.469, 2.91, 8.568], [9.252, 4.654, 10.788], [4.723, 3.605, 9.168], [4.567, 5.739, 10.488], [5.095, 0.89, 9.794], [10.488, 4.592, 6.864], [1.016, 7.548, 5.453], [10.128, 3.681, 9.853], [3.54, 8.05, 6.081], [9.413, 3.357, 7.007], [4.101, 5.892, 12.038], [8.018, 2.133, 15.346], [0.295, 0.471, 8.066], [0.195, 2.408, 10.662], [10.304, 8.426, 6.122], [4.519, 4.698, 13.116], [1.853, 0.997, 6.027], [8.938, 9.498, 15.796], [4.607, 7.262, 12.779], [1.663, 2.073, 11.208], [1.72, 0.903, 14.36], [6.922, 1.234, 16.189], [9.912, 2.078, 6.14], [6.963, 6.157, 6.084], [6.734, 4.672, 11.038], [0.849, 4.628, 9.334], [3.625, 4.202, 6.185], [1.872, 6.428, 7.584], [8.273, 8.289, 14.952], [7.669, 8.314, 9.528], [3.587, 9.345, 10.31], [5.698, 4.756, 9.783], [6.358, 2.314, 17.25], [3.558, 1.579, 7.954], [3.666, 2.724, 5.495], [2.869, 2.469, 10.262], [4.961, 9.756, 9.547], [3.134, 3.12, 14.649], [4.324, 0.111, 5.88], [2.386, 6.914, 6.101], [5.187, 4.408, 6.552], [7.48, 7.823, 7.987], [3.836, 4.632, 14.593], [4.714, 9.126, 6.425], [2.556, 3.998, 7.408], [2.515, 6.131, 12.344], [8.052, 5.605, 11.329], [1.76, 2.476, 14.052], [9.808, 5.904, 15.635], [6.7, 4.818, 6.93], [1.29, 4.928, 7.82], [8.167, 5.895, 12.941], [8.85, 9.463, 9.502], [6.374, 5.726, 24.517], [1.124, 8.48, 22.756], [2.623, 3.467, 19.182], [1.115, 5.753, 22.565], [2.852, 1.864, 20.607], [4.172, 8.697, 14.724], [8.345, 2.131, 18.923], [4.627, 8.482, 22.745], [4.626, 0.507, 22.56], [6.374, 0.476, 24.512], [7.795, 10.406, 16.49], [2.871, 5.728, 24.511], [9.876, 9.6, 23.054], [8.122, 1.763, 24.149], [2.906, 4.644, 20.871], [8.122, 7.012, 24.147], [1.127, 0.716, 20.473], [9.863, 3.662, 17.293], [5.822, 5.226, 18.59], [4.624, 1.765, 24.143], [4.622, 3.231, 22.754], [4.567, 0.796, 20.367], [2.316, 3.445, 17.156], [9.873, 8.165, 24.581], [8.159, 9.873, 19.001], [8.128, 0.718, 20.467], [6.371, 8.168, 24.568], [4.666, 5.936, 20.392], [4.623, 7.017, 24.138], [1.089, 7.31, 18.692], [6.371, 2.917, 24.578], [9.826, 1.924, 20.86], [1.119, 3.228, 22.753], [9.87, 5.723, 24.517], [8.129, 8.477, 22.756], [9.882, 8.637, 19.1], [9.869, 4.347, 23.047], [9.87, 2.915, 24.574], [6.432, 7.135, 20.739], [8.153, 7.401, 18.844], [8.119, 6.051, 20.443], [2.87, 4.348, 23.047], [0.941, 2.247, 19.098], [2.877, 8.167, 24.568], [2.829, 8.525, 19.163], [9.877, 0.475, 24.526], [4.952, 6.244, 17.196], [2.829, 7.182, 20.68], [2.871, 2.916, 24.574], [2.876, 9.6, 23.043], [8.129, 0.501, 22.569], [4.624, 5.752, 22.561], [9.896, 9.858, 20.862], [1.122, 1.764, 24.146], [2.878, 0.476, 24.51], [4.594, 10.081, 18.664], [6.356, 1.841, 20.481], [6.319, 9.858, 20.852], [6.567, 3.327, 19.086], [6.373, 4.348, 23.048], [8.12, 3.224, 22.754], [1.12, 7.014, 24.145], [9.864, 10.4, 14.8], [10.08, 9.02, 16.878], [8.121, 5.751, 22.565], [1.121, 6.11, 20.487], [3.339, 5.463, 18.336], [2.956, 9.857, 20.845], [1.119, 0.505, 22.565], [2.889, 0.13, 16.538], [6.38, 9.6, 23.043], [6.494, 8.574, 19.221], [1.29, 5.466, 16.978], [4.097, 2.314, 16.642], [1.152, 10.131, 15.711], [9.812, 2.396, 16.005], [5.923, 8.296, 17.067], [2.868, 7.61, 13.641], [8.256, 6.417, 14.831], [4.483, 9.374, 16.413], [0.83, 4.729, 19.029], [1.575, 8.476, 14.944], [3.314, 8.018, 17.126], [4.734, 4.503, 15.926], [2.851, 5.922, 14.96], [6.816, 6.023, 15.861], [1.172, 9.836, 18.982], [1.805, 2.944, 12.542], [0.294, 1.107, 16.832], [4.473, 2.636, 18.864], [2.092, 8.706, 12.347], [9.879, 4.585, 20.971], [8.274, 4.558, 19.096], [5.472, 0.607, 15.706], [4.716, 7.504, 19.087], [9.827, 3.32, 19.45], [6.29, 4.538, 20.905], [9.894, 7.171, 20.636]]}, "structure_after_r2SCAN": {"cell_angstrom": [10.5, 10.5, 30.0], "elements": "O O Si O O O O Si O O O Si O O O Si O Si Si O O O O O O O Si O Si Si O O O Si O O Si O Si O Si O O O O Si O O Si O Si O O O O Si O O Si O O Si Si O O Si Si O Si Si O O O O Hf O O O O O O O O O Hf Hf O Hf Hf O O Hf O Hf O O O Hf O Hf Hf O O O O O O Hf Hf O O O Hf Hf O O Hf O Hf O O Hf O O O Hf O O O O Hf Hf O Hf O O O Hf O O O O Hf Hf Y Y Ta Ta O Ta Ta Ta O O O O O O O O O O O O O O O Ta O O", "tags": "10001001100001100100101100100110101011111001100111110011100001001111001122121112221222121112211211212121222122111212121122221221111222112111212111111111111111111111111111", "positions_angstrom": [[6.315, 9.026, 10.088], [10.329, 9.98, 5.644], [3.38, 1.358, 6.347], [6.757, 5.049, 8.541], [0.927, 9.253, 9.972], [6.169, 8.656, 5.844], [4.841, 9.188, 8.026], [2.126, 9.556, 10.997], [0.642, 3.18, 14.723], [3.032, 5.545, 5.419], [8.821, 7.913, 5.72], [7.364, 7.682, 6.387], [7.902, 3.769, 6.572], [8.001, 7.023, 10.484], [1.809, 0.514, 11.579], [0.332, 0.782, 6.462], [10.494, 8.426, 7.752], [4.142, 2.109, 9.323], [10.331, 9.633, 8.841], [9.469, 2.91, 8.568], [9.265, 4.657, 10.762], [4.723, 3.605, 9.168], [4.62, 5.783, 10.441], [5.148, 0.893, 9.755], [10.488, 4.592, 6.864], [1.016, 7.548, 5.453], [10.14, 3.673, 9.85], [3.54, 8.05, 6.081], [9.413, 3.357, 7.007], [4.216, 5.959, 12.007], [8.194, 2.12, 15.202], [0.295, 0.471, 8.066], [0.212, 2.42, 10.678], [10.304, 8.426, 6.122], [4.722, 4.776, 13.059], [1.853, 0.997, 6.027], [9.156, 9.503, 15.717], [4.716, 7.352, 12.689], [1.676, 2.049, 11.21], [1.965, 0.922, 14.395], [7.129, 1.227, 16.074], [9.912, 2.078, 6.14], [6.963, 6.157, 6.084], [6.755, 4.656, 11.03], [0.864, 4.614, 9.33], [3.625, 4.202, 6.185], [1.872, 6.428, 7.584], [8.499, 8.293, 14.872], [7.67, 8.312, 9.527], [3.586, 9.401, 10.305], [5.716, 4.749, 9.779], [6.575, 2.3, 17.146], [3.558, 1.579, 7.954], [3.666, 2.724, 5.495], [2.883, 2.394, 10.248], [4.972, 9.76, 9.544], [3.344, 3.152, 14.55], [4.324, 0.111, 5.88], [2.386, 6.914, 6.101], [5.187, 4.408, 6.552], [7.48, 7.823, 7.987], [4.052, 4.654, 14.534], [4.714, 9.126, 6.425], [2.556, 3.998, 7.408], [2.641, 6.137, 12.386], [8.07, 5.601, 11.314], [1.948, 2.485, 14.039], [9.96, 5.867, 15.583], [6.7, 4.818, 6.93], [1.29, 4.928, 7.82], [8.244, 5.892, 12.909], [8.849, 9.462, 9.495], [6.572, 5.636, 24.434], [1.322, 8.39, 22.674], [2.815, 3.386, 19.09], [1.313, 5.662, 22.482], [3.055, 1.784, 20.52], [4.333, 8.733, 14.673], [8.52, 2.052, 18.856], [4.826, 8.392, 22.662], [4.824, 0.417, 22.477], [6.572, 0.386, 24.43], [8.023, 10.423, 16.426], [3.069, 5.638, 24.428], [10.074, 9.51, 22.971], [8.32, 1.673, 24.067], [3.106, 4.563, 20.777], [8.321, 6.922, 24.064], [1.329, 0.639, 20.388], [10.002, 3.562, 17.234], [5.979, 5.158, 18.52], [4.822, 1.675, 24.061], [4.82, 3.141, 22.672], [4.766, 0.715, 20.289], [2.513, 3.371, 17.066], [10.072, 8.075, 24.499], [8.354, 9.8, 18.927], [8.312, 0.643, 20.388], [6.57, 8.077, 24.486], [4.866, 5.865, 20.326], [4.821, 6.927, 24.056], [1.279, 7.233, 18.601], [6.569, 2.827, 24.495], [10.019, 1.841, 20.783], [1.318, 3.138, 22.671], [10.069, 5.633, 24.434], [8.328, 8.387, 22.674], [10.073, 8.56, 19.034], [10.067, 4.257, 22.964], [10.068, 2.825, 24.492], [6.632, 7.06, 20.667], [8.353, 7.324, 18.772], [8.314, 5.976, 20.368], [3.068, 4.258, 22.964], [1.139, 2.173, 19.03], [3.075, 8.076, 24.485], [3.019, 8.431, 19.087], [10.075, 0.384, 24.443], [5.121, 6.205, 17.132], [3.015, 7.1, 20.6], [3.069, 2.826, 24.491], [3.075, 9.509, 22.96], [8.327, 0.411, 22.486], [4.823, 5.662, 22.479], [10.101, 9.778, 20.774], [1.32, 1.673, 24.063], [3.076, 0.385, 24.428], [4.824, 10.027, 18.573], [6.539, 1.769, 20.403], [6.514, 9.785, 20.775], [6.748, 3.26, 19.014], [6.572, 4.258, 22.966], [8.318, 3.134, 22.671], [1.318, 6.924, 24.063], [10.094, 10.442, 14.765], [10.266, 9.008, 16.819], [8.319, 5.661, 22.482], [1.317, 6.021, 20.406], [3.487, 5.422, 18.226], [3.158, 9.773, 20.753], [1.317, 0.415, 22.482], [3.115, 0.12, 16.539], [6.578, 9.51, 22.96], [6.694, 8.5, 19.153], [1.485, 5.424, 16.912], [4.32, 2.304, 16.538], [1.373, 10.148, 15.755], [9.983, 2.321, 15.931], [6.14, 8.271, 17.008], [2.996, 7.65, 13.644], [8.418, 6.408, 14.792], [4.71, 9.362, 16.376], [1.019, 4.646, 18.938], [1.733, 8.466, 14.97], [3.545, 7.978, 17.064], [4.961, 4.471, 15.852], [3.094, 5.943, 14.96], [6.972, 6.049, 15.822], [1.378, 9.768, 18.883], [1.897, 2.929, 12.522], [0.486, 1.078, 16.827], [4.666, 2.572, 18.762], [2.128, 8.68, 12.341], [10.085, 4.5, 20.889], [8.452, 4.486, 19.032], [5.683, 0.577, 15.619], [4.911, 7.44, 19.026], [10.013, 3.236, 19.375], [6.481, 4.464, 20.826], [10.097, 7.091, 20.56]]}, "run_times": ["melt and quench of 2 cells with the learned potential PET-MAD, 64 runs (170 atoms): 2,291 to 6,774 s each on 4 vCPUs (AMD EPYC, Intel Xeon).", "r²SCAN relaxation, 128 runs (170 atoms): 118 to 1,296 s each on 16 vCPUs (AMD EPYC, Intel Xeon).", "HSE06 single point, 4 runs (170 atoms): 442 to 1,157 s each on 16 vCPUs (AMD EPYC)."]}